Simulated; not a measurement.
{"formula": "AgNbO3", "space_group": "Pbcm", "property": "relaxed structure and ground state", "method": {"name": "r²SCAN", "program": "dft", "in_general": "The crystal is relaxed with density functional theory in a plane-wave PAW code, using r²SCAN, a meta-GGA functional, with spin. DFT starts from a learned potential's guess (PET-MAD or PET-OMat) where that lies near the starting structure, and from the starting structure too where the guess goes far. A few collinear magnetic orders are tried wherever a moment survives, and the relaxation keeps the starting symmetry unless such an order lowers it. All this is at 0 K, for perfectly ordered crystals, without zero-point energy, spin–orbit coupling, a Hubbard U or long-range dispersion forces."}, "values": {"volume_Å3_per_atom": 12.24, "density_g_per_cm3": 6.75, "formation_energy_eV_per_atom": -2.08, "cohesive_energy_eV_per_atom": 5.64, "band_gap_eV": 2.09, "least_direct_gap_eV": 2.13, "magnetic_order": "none"}, "structure": {"cell": {"a": 5.575, "b": 5.639, "c": 15.579}, "sites": [["Ag", "4c", 0.2414, 0.25, 0], ["Ag", "4d", 0.2377, 0.2201, 0.25], ["Nb", "8e", 0.2565, 0.7182, 0.125], ["O", "4c", 0.8088, 0.25, 0], ["O", "4d", 0.3052, 0.7714, 0.25], ["O", "8e", 0.0415, 0.034, 0.6398], ["O", "8e", 0.461, 0.0413, 0.1102]], "relaxed_in": "r²SCAN", "starting_structure": "a measured one from the Crystallography Open Database", "before_relaxation": {"space_group": "Pbcm", "cell": {"a": 5.546, "b": 5.603, "c": 15.636}, "sites": [["Ag", "4c", 0.2445, 0.25, 0], ["Ag", "4d", 0.2423, 0.2274, 0.25], ["Nb", "8e", 0.2548, 0.7234, 0.125], ["O", "4c", 0.8043, 0.25, 0], ["O", "4d", 0.3022, 0.7664, 0.25], ["O", "8e", 0.0334, 0.0273, 0.6387], ["O", "8e", 0.4662, 0.0364, 0.1113]]}}, "measured": ["Measured at 292 K: a = 5.546 Å, b = 5.603 Å and c = 15.636 Å (Fábry et al., Acta Crystallographica C, 2000; COD 1100916). The relaxed volume is 0.8% larger. In the measured cell, the relaxed fractional coordinates put every atom within 0.07 Å of its measured place."], "notes_on_the_results": {"notes": ["Relaxed AgNbO₃: space group Pbcm, 40 atoms in the primitive cell, 12.24 Å³ per atom, 6.75 g/cm³", "Neighbours: Ag1 has 9 O (3 at 2.41 and 6 at 2.73 to 2.90 Å) [3 more O at 3.13 to 3.16 Å]. Ag2 has 8 O at 2.46 to 2.72 Å [2 more O at 3.04 to 3.13 Å]. Nb has 6 O at 1.87 to 2.18 Å [NbO₆ octahedron, uneven bonds, angles 83 to 99°]. O1 has 2 Nb at 1.99 Å (159° apart) and 3 Ag (1 at 2.41 and 2 at 2.83 Å). O2 has 2 Nb at 1.99 Å (157° apart) and 2 Ag at 2.56 Å. O3 and O4 have 2 Nb (1 at 1.87 to 1.88 and 1 at 2.16 to 2.18 Å) (151 to 164° apart) and 3 Ag at 2.41 to 2.90 Å. The shortest Ag–Nb distance is 3.28 Å, Ag–Ag 3.87 Å and Nb–Nb 3.89 Å.", "Formation energy: −2.080 eV per atom, from fcc Ag (space group Fm-3m), bcc Nb (space group Im-3m) and O₂ molecules.", "Magnetism: no moments survive from a start with parallel spins.", "Band gap (r²SCAN): 2.09 eV, indirect, from a point near k = (0.45, 0.15, 0) to a point near k = (0.5, 0.48, 0). The least direct gap is 2.13 eV, at a point near k = (0.5, 0.47, 0). Here k is in the reciprocal axes of the conventional cell."]}, "run_times": {"this_calculation": ["The learned potential PET-MAD, first guess at the structure, which DFT may not use (40 atoms): 9 s on 4 vCPUs (AMD EPYC).", "r²SCAN single point (40 atoms, 18 k-points, spin-polarised): 35 s on 4 vCPUs (AMD EPYC).", "r²SCAN single point (40 atoms, 100 k-points): 14 s on 16 vCPUs (AMD EPYC).", "r²SCAN relaxation (40 atoms, 18 k-points, 7 steps): 12 s on 16 vCPUs (AMD EPYC).", "r²SCAN single point with band energies, 4 runs (40 atoms, 18 k-points): from 8 s (bands at 8 k-points) to 14 s (bands at 49 k-points) on 16 vCPUs (AMD EPYC), summing to 45 s.", "r²SCAN single point with band energies (40 atoms, 18 k-points, bands at 5 k-points): 31 s on 4 vCPUs (AMD EPYC).", "Together these used 24 vCPU-minutes."]}}